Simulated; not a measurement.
{"formula": "CaZn2(O2)(PO4)2", "space_group": "C2/c", "property": "band gap", "method": {"name": "HSE06, without phonons or spin–orbit coupling", "program": "dft", "known_error": "We have no test on such magnets, and in our tests on 44 magnetic insulators of 3d metals HSE06 missed the measured gap by 0.7 eV on average."}, "notes": ["Coordinates of k are in the reciprocal axes of the conventional cell.", "The remaining notes are on the crystal's structure and ground state.", "r²SCAN can choose the wrong magnetic order, or give one to a crystal that really has none."], "structure": {"cell": {"a": 17.415, "b": 7.445, "c": 6.649, "beta": 109.12}, "sites": [["Ca", "4e", 0, 0.1209, 0.25], ["Zn", "8f", 0.2132, 0.4906, 0.4694], ["P", "8f", 0.1489, 0.1777, 0.6705], ["O", "8f", 0.0221, 0.4388, 0.0417], ["O", "8f", 0.0737, 0.0585, 0.6099], ["O", "8f", 0.1447, 0.2833, 0.4662], ["O", "8f", 0.1519, 0.2983, 0.857], ["O", "8f", 0.2275, 0.0576, 0.7322]], "relaxed_in": "r²SCAN", "starting_structure": "a calculated one from the Alexandria database"}, "values": {"band_gap_eV": 3.45, "gap_type": "direct", "valence_top_at": "zone-boundary point k = (1, 0, −0.5)", "conduction_bottom_at": "zone-boundary point k = (1, 0, −0.5)", "least_direct_gap_eV": 3.45, "sizes_of_the_largest_moments_within_atomic_spheres_μB": {"O": 0.56}}, "ground_state": {"method": "r²SCAN", "program": "dft", "energy_above_hull_meV_per_atom": 36, "band_gap_eV": 1.83, "magnetic_order": "antiferromagnetic"}, "notes_on_the_results": {"notes": ["The valence bands are as high at the zone-boundary point k = (0.5, 0.5, 0), to within 0.01 eV.", "The conduction bands are as low at the zone-boundary point k = (0.5, 0.5, −0.5), to within 0.01 eV."]}, "run_times": {"this_property": ["HSE06 single point with band energies (30 atoms, 30 k-points, bands at 6 k-points, spin-polarised): 1.9 min on 16 vCPUs (AMD EPYC)."]}}